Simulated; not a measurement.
{"formula": "Mg3ZrIr4", "space_group": "Im-3m", "property": "plasma frequency and Fermi velocity", "method": {"name": "r²SCAN", "program": "The DFT code and BoltzTraP2 26.3.1", "known_error": "In our tests on 28 metals, its plasma frequencies missed the measured ones by 13% in the median and were mostly too high, most of all in the magnets Fe and FeSn, at 1.7 and 2.6 times the measured."}, "notes": ["BoltzTraP2 interpolated the bands from 413 irreducible k-points. The sums over the Fermi surface are at 300 K, without spin–orbit coupling. The plasma frequency is Drude's, unscreened. All electrons are taken to have one mean free path λ, which isn't calculated. Correlations that make electrons heavier are left out."], "structure": {"cell": {"a": 6.282}, "sites": [["Mg", "6b", 0, 0.5, 0.5], ["Zr", "2a", 0, 0, 0], ["Ir", "8c", 0.25, 0.25, 0.25]], "relaxed_in": "r²SCAN", "starting_structure": "a calculated one from the Alexandria database"}, "values": {"plasma_frequency_eV": 5.96, "rms_fermi_velocity_1e5_m_per_s": 8.69, "resistivity_times_mean_free_path_1e-16_ohm_m2": 12.4}, "ground_state": {"method": "r²SCAN", "program": "dft", "energy_above_hull_meV_per_atom": 24, "magnetic_order": "none"}, "notes_on_the_results": {"notes": ["On their own k-mesh, these sums have 0.28 states per eV and atom at the Fermi level.", "The remaining notes are on the crystal's structure and ground state.", "Another structure of this formula, one built by analogy with a form of Mg₃ZrCd₄, in space group P4/mmm, lies 17 meV per atom below the crystal."]}, "run_times": {"this_property": ["r²SCAN single point with band energies, 3 runs (8 atoms, 7×7×7 k-mesh): from 9 s (bands at 35 k-points) to 18 s (bands at 165 k-points) on 4 vCPUs (Intel Xeon), summing to 42 s.", "r²SCAN single point with band energies, 4 runs (8 atoms, 7×7×7 k-mesh): from 8 s (bands at 413 k-points) to 16 s (bands at 320 k-points) on 16 vCPUs (Intel Xeon), summing to 53 s.", "BoltzTraP2, band interpolation and Boltzmann transport, 4 runs (8 atoms, 6 bands): from 13 s (72 irreducible k-points) to 17 s (413 irreducible k-points) on 4 vCPUs (AMD EPYC), summing to 59 s.", "Together these used 21 vCPU-minutes."]}}